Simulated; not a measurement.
{"formula": "Fe4OF7", "space_group": "Cm", "property": "relaxed structure and formation energy", "method": {"name": "r²SCAN+U (U = 2.5 eV on Fe)", "program": "dft", "known_error": "On oxides and halides with a U in our tests, it missed measured formation enthalpies by 0.03 eV per atom and volumes by 1% on average. Its competing phases and elements may have used any of our builds. Put on one zero, their energies agreed within 0.13 meV per atom in nine of ten, but about one magnetic run in fifty ended in another state."}, "notes": ["A learned potential took the relaxation's first steps, and DFT finished it. No distortion of lower symmetry was looked for, except any that an order of spins or orbitals brings, so the crystal may be unstable against one.", "The hull is built from a list of measured and predicted phases of these elements, in the same method. Most of those were relaxed by a learned potential and then loosely by DFT, which in a few left the potential's cell as it was.", "The energies of the metals with a U, and of O₂, F₂ and Cl₂, each have a shift that is fitted to measured formation enthalpies.", "In our tests on fluorides of Cr and Co, the method favoured the metal's higher valence by about 0.2 eV per metal atom, which bears on the energy above the hull.", "A label such as Fe1 counts that element's sites, in the structure's order.", "The formation energy is relative to Fe's fitted energy, O₂'s fitted energy and F₂'s fitted energy.", "In our tests on five chlorides and bromides, the gap in r²SCAN with a U was up to 1.5 eV too narrow. We have tested no fluoride, whose gap may be several eV too narrow.", "r²SCAN+U can choose the wrong magnetic order, or give one to a crystal that really has none.", "With a U, an order of the d orbitals can distort a crystal far more than it really does."], "caution": "Some of these results are doubtful; see the notes after them.", "values": {"formation_energy_eV_per_atom": -2.399, "energy_above_hull_meV_per_atom": 33, "band_gap_eV": 1.26, "gap_is_direct": false, "least_direct_gap_eV": 2.11, "density_g_per_cm3": 4.31, "volume_Å3_per_atom": 11.95, "magnetic_order": "ferrimagnetic", "kind_of_order_is_decided_in_this_method": true, "net_moment_μB_per_formula_unit": 7.0, "dimensions_of_bonding": 3, "is_polar": true, "nearest_neighbours_Å": {"Fe–O": 1.8, "Fe–F": 1.98}, "neighbours": {"Fe1 and Fe3": "5 F at 1.98 to 2.28 Å and 1 O at 1.91 to 2.03 Å", "Fe2": "1 O at 1.80 Å and 5 F at 2.00 to 2.10 Å [FeOF₅ octahedron, uneven bonds, angles 76 to 104°]", "Fe4": "6 F at 2.01 to 2.12 Å [FeF₆ octahedron, angles 80 to 99°]", "O": "3 Fe (1 at 1.80, 1 at 1.91 and 1 at 2.03 Å)", "F1, F3 and F4": "3 Fe at 2.00 to 2.19 Å", "F2": "3 Fe (1 at 2.03, 1 at 2.05 and 1 at 2.28 Å)", "F5": "3 Fe (1 at 1.98, 1 at 2.10 and 1 at 2.13 Å)"}, "shortest_distances_of_other_pairs_Å": {"Fe–Fe": 3.08}, "lowest_mixture_of_other_formulas": [{"formula": "FeF2", "space_group": "P4_2/mnm", "share_of_atoms": 0.75, "formation_energy_eV_per_atom": -2.537, "structure_is_from": "the Materials Project"}, {"formula": "Fe2O3", "space_group": "R-3c", "share_of_atoms": 0.139, "formation_energy_eV_per_atom": -1.703, "structure_is_from": "the Materials Project"}, {"formula": "FeF3", "space_group": "R-3c", "share_of_atoms": 0.111, "formation_energy_eV_per_atom": -2.638, "structure_is_from": "the Materials Project"}], "energy_above_that_mixture_meV_per_atom": 33}, "structure": {"cell": {"a": 9.192, "b": 6.709, "c": 6.48, "beta": 134.15}, "sites": [["Fe", "2a", 0, 0, 0], ["Fe", "2a", 0.0039, 0, 0.529], ["Fe", "2a", 0.4638, 0, 0.2168], ["Fe", "2a", 0.4997, 0, 0.7562], ["O", "2a", 0.1749, 0, 0.9153], ["F", "2a", 0.1897, 0, 0.4617], ["F", "2a", 0.7747, 0, 0.5107], ["F", "2a", 0.8034, 0, 0.0786], ["F", "4b", 0.4855, 0.2025, 0.4922], ["F", "4b", 0.4864, 0.2044, 0.9885]], "relaxed_in": "r²SCAN+U (U = 2.5 eV on Fe)", "before_relaxation": {"source": "a calculated one from the Alexandria database", "space_group": "Imm2", "cell": {"a": 6.371, "b": 6.886, "c": 6.821}, "sites": [["Fe", "2a", 0, 0, 0], ["Fe", "2b", 0, 0.5, 0.4697], ["Fe", "4c", 0.2298, 0, 0.4696], ["O", "2a", 0, 0, 0.2869], ["F", "2a", 0, 0, 0.6944], ["F", "2b", 0, 0.5, 0.1634], ["F", "2b", 0, 0.5, 0.7806], ["F", "8e", 0.2456, 0.294, 0.4808]]}}, "notes_on_the_results": {"notes": ["The crystal's relaxation began in space group Imm2 with 12 atoms in the primitive cell, and didn't keep that symmetry.", "Through their 1 O and 5 F, Fe1 to Fe3 each share edges with 2 Fe, and corners with 8 Fe (Fe–O/F–Fe 122 to 141°). Through its 6 F, Fe4 shares edges with 2 Fe, and corners with 8 Fe (Fe–F–Fe 122 to 133°).", "Another structure of this formula, one from the Materials Project in space group P1, lies 5 meV per atom above the crystal, which counts as a tie, and has nearly the same volume.", "Occupations of the d shells' natural orbitals, out of 1 for each spin, with U = 2.5 eV on Fe: Fe3, majority 1.00 × 3, 0.99, 0.98 and minority 0.99, 0.13, 0.05, 0.04 × 2; Fe4, majority 1.00 × 3, 0.99 × 2 and minority 0.99, 0.09, 0.06, 0.03 × 2; Fe2, majority 1.00 × 2, 0.99 × 3 and minority 0.25, 0.17, 0.16, 0.15, 0.05; Fe1, majority 1.00 × 3, 0.99 × 2 and minority 0.99, 0.11, 0.06, 0.04, 0.03.", "The electrons with a U may settle in several states, and this is the lowest that a search found in this cell. The orbitals with a U have less symmetry than the starting structure, and the atoms were free to follow.", "The band gap runs from the top of the valence bands at the zone-boundary point k = (0.5, 0.5, 0) in the minority spin to the bottom of the conduction bands at the zone-boundary point k = (0, 1, 0) in the other. The least direct gap within one spin lies at the zone-boundary point k = (0, 0, 0.5). Here k is in the reciprocal axes of the conventional cell."]}, "run_times": {"relaxation_and_ground_state": ["The learned potential PET-OMat, first guess at the structure, which DFT may not use (12 atoms): 12 s on 4 vCPUs (AMD EPYC).", "r²SCAN+U single point, 23 runs: from 12 s (12 atoms, 96 k-points, light settings) to 71 s (12 atoms, 256 k-points, spin-polarised) on 4 vCPUs (Intel Xeon), summing to 14 min.", "r²SCAN+U single point, 36 runs (spin-polarised): from 7 s to 65 s (both of those: 24 atoms, 48 k-points, light settings) on 16 vCPUs, summing to 13 min.", "r²SCAN+U search for the lowest filling of the orbitals, 3 runs (12 atoms, 3×3×3 k-mesh, spin-polarised, light settings): 39 s to 11 min each on 4 vCPUs (Intel Xeon), summing to 20 min.", "r²SCAN+U single point, 14 runs (spin-polarised): from 41 s to 4.7 min (both of those: 12 atoms, 96 k-points, light settings) on 4 vCPUs (Intel Xeon), summing to 37 min.", "r²SCAN+U single point, 6 runs (spin-polarised): from 21 s (24 atoms, 48 k-points, light settings) to 4.7 min (12 atoms, 256 k-points) on 16 vCPUs (Intel Xeon), summing to 17 min.", "r²SCAN+U relaxation, 5 runs (12 atoms, 5×5×5 k-mesh, spin-polarised): from 2.3 min (7 steps) to 11 min (9 steps) on 16 vCPUs (Intel Xeon), summing to 36 min.", "r²SCAN+U relaxation, with its SCF unconverged, 3 runs (12 atoms, 5×5×5 k-mesh, spin-polarised): 81 s to 2.1 min each on 16 vCPUs (Intel Xeon), summing to 5.0 min.", "r²SCAN+U relaxation, 7 runs (spin-polarised): from 16 s (12 atoms, 5×5×5 k-mesh, 5 steps) to 71 s (12 atoms, 5×5×5 k-mesh, 9 steps) on 16 vCPUs, summing to 4.2 min.", "r²SCAN+U single point with band energies, 2 runs (12 atoms, 256 k-points, spin-polarised): 15 s (bands at 144 k-points) and 34 s (bands at 66 k-points) on 16 vCPUs.", "Together these used 25 vCPU-hours."]}}